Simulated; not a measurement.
{"formula": "CaEuH2Cl2", "space_group": "P4mm", "property": "refractive index and optical absorption", "method": {"name": "r²SCAN by independent particles, moved to HSE06's gap, without excitons, local fields, phonons or spin–orbit coupling", "program": "dft", "known_error": "We have no test on magnets, and in our tests on 54 other crystals with direct gaps over 1.2 eV, it missed the refractive index measured below the gap by 3% on average."}, "notes": ["The onsets share the error of HSE06's gap. In our tests on three rock-salt chalcogenides of divalent europium, HSE06's gap was 1 to 1.5 eV narrower than the measured one, and we have no test on its other compounds.", "The remaining notes are on the crystal's structure and ground state.", "r²SCAN can make the volume of a compound of divalent Eu 5% too small.", "r²SCAN puts europium's filled 4f states too high, so the real gap may be much wider than r²SCAN's.", "r²SCAN can choose the wrong magnetic order, or give one to a crystal that really has none."], "caution": "Some of these results are doubtful; see the notes after them.", "structure": {"cell": {"a": 3.923, "c": 6.865}, "sites": [["Ca", "1a", 0, 0, 0], ["Eu", "1b", 0.5, 0.5, 0.3952], ["H", "2c", 0.5, 0, 0.1913], ["Cl", "1a", 0, 0, 0.5531], ["Cl", "1b", 0.5, 0.5, 0.8513]], "relaxed_in": "r²SCAN", "starting_structure": "a calculated one from the Open Quantum Materials Database"}, "values": {"refractive_index_at_long_wavelengths": 1.92, "electronic_permittivity": 3.68, "refractive_index_at_589_nm": 1.99, "refractive_index_at_589_nm_by_polarisation": {"across c": 2.01, "along c": 1.95}, "birefringence_at_long_wavelengths": 0.038, "birefringence_at_589_nm": 0.061, "abbe_number": null, "onset_of_direct_absorption_at_1_per_μm_eV": 2.64, "onset_above_band_gap_eV": 0.1, "onset_of_direct_absorption_at_10_per_μm_eV": 3.41, "direct_absorption_at_589_nm_per_μm": 0, "efficiency_of_an_ideal_solar_cell_0.5_μm_thick_by_direct_absorption_percent": 9.0}, "ground_state": {"method": "r²SCAN", "program": "dft", "energy_above_hull_meV_per_atom": 5, "magnetic_order": "ferromagnetic", "kind_of_order_is_decided_in_this_method": false}, "notes_on_the_results": {"notes": ["Every transition is moved up by 1.85 eV, which makes the least direct gap 2.60 eV, as in HSE06. The band gap in HSE06 is 2.54 eV, and without phonons nothing is absorbed between the two.", "The transition across r²SCAN's least direct gap, at Z, is weak: its Kane energy 2|p|²/m is 0.12 eV, as a mean over polarisations (0.18 across c and 0.00 along c). That is summed over the 2 transitions within about 0.03 eV of the lowest. No transition at that point up to 3.0 eV higher has a mean Kane energy of 1 eV.", "Some polarisation reaches 1 per μm at 2.62 eV, and at 3.12 eV all of them do, a spread of 0.49 eV. By axis, it is first reached at 2.62 eV across c and 3.12 eV along c.", "Up to 10 eV, the mean ε₂, smoothed by 0.1 eV, has peaks of 1.6 at 4.0 eV and 6.3 at 7.9 eV.", "The mean index rises by 0.0945 from 656 to 486 nm, for an Abbe number of 10.5, which doesn't count, since the crystal absorbs at or near those wavelengths.", "Sunlight (AM1.5G) offers 5.7 mA/cm² above the band gap of 2.54 eV, of which a film 500 nm thick on a mirror, with no reflection at its front, absorbs 4.4 by direct transitions. With only the radiative loss of a perfect absorber with that gap, a film's efficiency would be 9.0%. That is as uncertain as the absorption near the edge.", "The shift exceeds the gap that it corrects, so the strength of the absorption near the edge is uncertain. Where that absorption is strong, the index is uncertain too, even at long wavelengths. In a magnet one shift for all transitions is crude, and those within an ion's own shell, which colour many such crystals, are missing. r²SCAN misplaces the f levels of Eu, so the transitions from or to them are unreliable.", "The remaining notes are on the crystal's structure and ground state.", "The magnetic order is undecided, since the lowest states are too close to rank with confidence.", "The gap depends on the order: in r²SCAN and on the same k-points, another state, with opposed spins and no net moment, has a gap that is 0.07 eV wider."]}, "run_times": {"this_property": ["HSE06 single point with band energies (6 atoms, 64 k-points, bands at 1 k-point, spin-polarised): 17 s on 16 vCPUs (Intel Xeon).", "r²SCAN single point with independent-particle optics (6 atoms, 512 k-points, 64 bands, k·p interpolation between the k-points, spin-polarised): 2.0 min on 4 vCPUs (Intel Xeon).", "r²SCAN single point with independent-particle optics (6 atoms, 512 k-points, 1 k-point for the optics, 26 empty bands, spin-polarised): 1.7 min on 4 vCPUs (Intel Xeon).", "Together these used 19 vCPU-minutes."]}}